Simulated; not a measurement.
{"formula": "V0.75Cr0.25", "space_group": "Im-3m", "property": "random alloy", "of": {"alloy": "V1-xCrx", "x": 0.25}, "method": {"name": "r²SCAN on a special quasirandom cell of 60 atoms, at 0 K and without the entropy of mixing", "program": "The DFT code, and icet 4.0 for the arrangement", "known_error": "In our tests on six alloys of two metals, the mixing energy missed the measured or fitted one by 17 meV per atom on average, and by 48 in Cu–Au; but only one of those (Fe–V) had Cr, Fe or Co, and in other tests the formation energies of several compounds of these metals were 100 to 200 meV per atom off."}, "notes": ["The cell's spins were started in the antiferromagnetic order that was found for Cr. No other start was tried, so a lower state may exist, and a real alloy's spins may be disordered. The mixing energy is taken from each end member's own lowest state, which for V has no moments.", "In our tests on metals, r²SCAN made strong magnets' moments 14% too large on average, and gave moments to many that have no magnetic order, which can also shift a mixing energy.", "The distances are means over each shared site's 8 nearest atoms.", "The formation energy is relative to bcc V and antiferromagnetic bcc Cr.", "r²SCAN puts the magnetic metals Cr, Fe and Co too low in energy beside many of their compounds, so one that has been made can seem unstable, most of all where that element is among its competing phases. In our tests, the formation energies of CoSb, Co₂P, Zr₂Co, HfCo₂, FeGe, FeSi and Cr₃Si lay about 0.1 to 0.2 eV per atom above measured ones, but those of Pt's alloys with Cr or Fe (CrPt₃, FePt, FePt₃ and Fe₃Pt) lay about as far below."], "values": {"mixing_energy_meV_per_atom": 27.5, "interaction_parameter_eV_per_shared_site": 0.147, "formation_energy_eV_per_atom": 0.027, "net_spin_moment_μB_per_atom": null, "mean_sizes_of_spin_moments_in_atomic_spheres_μB": {"V": 0.42, "Cr": 1.39}, "density_g_per_cm3": 6.57, "volume_Å3_per_atom": 12.93, "volume_above_vegards_law_percent": -1.9, "mean_nearest_neighbour_distances_Å": {"V–V": 2.57, "V–Cr": 2.55, "Cr–Cr": 2.53}}, "structure": {"cell": {"a": 2.958}, "sites": [[{"V": 0.75, "Cr": 0.25}, "2a", 0, 0, 0]], "relaxed_in": "r²SCAN", "starting_structure": "one between the relaxed V and Cr, both begun in the structure of V, which is a measured one from the Crystallography Open Database"}, "ground_state": {"method": "r²SCAN", "program": "dft", "energy_above_hull_meV_per_atom": 27}, "notes_on_the_results": {"notes": ["The mixing energy takes the end members on the cell's own k-points, and would be 27.8 meV per atom with them on their usual meshes. In our tests on small cells of metals, the k-points left errors of up to 4 meV per atom in the mixing energy.", "Of its spins, 1 of the 15 on Cr ended reversed.", "The cell's net moment of 0.06 μB per atom doesn't count as a value, since it depends on how this one arrangement shares the atoms between the two directions of spin.", "The structure is the supercell's average, in V's symmetry, and the atoms lie up to 0.07 Å from its sites. A learned potential took the relaxation's first steps, and DFT finished it.", "Another structure of this formula, one from the Materials Project in space group R-3m, lies 14 meV per atom below the crystal. That structure has a formation energy of 0.013 eV per atom and 13.0 Å³ per atom, and is listed with 4 atoms in its primitive cell. On its own mesh of k-points, that structure's gap is zero in r²SCAN (a full calculation may find another magnetic order, and a gap that differs by about 1 eV)."]}, "run_times": {"this_property": ["r²SCAN single point, 24 runs: from 1 s (1 atom, 9×9×9 k-mesh, spin-polarised) to 40 s (4 atoms, 2,000 k-points, spin-polarised, light settings) on 4 vCPUs (AMD EPYC), summing to 3.6 min.", "r²SCAN single point (60 atoms, 140 k-points, spin-polarised): 44 min on 32 vCPUs (AMD EPYC).", "r²SCAN single point (2 atoms, 4,200 k-points, spin-polarised): 55 s on 16 vCPUs (Intel Xeon).", "r²SCAN relaxation, 9 runs: from 6 s (1 atom, 20×20×20 k-mesh, 4 steps) to 57 s (1 atom, 26×26×26 k-mesh, spin-polarised, 4 steps) on 4 vCPUs, summing to 2.7 min.", "r²SCAN relaxation (60 atoms, 60 k-points, spin-polarised, 5 steps): 93 min on 16 vCPUs (AMD EPYC).", "r²SCAN single point with band energies, 4 runs: from 2 s (1 atom, 15×15×15 k-mesh, bands at 467 k-points) to 8 s (2 atoms, 8,788 k-points, bands at 819 k-points, spin-polarised) on 4 vCPUs (AMD EPYC), summing to 20 s.", "The learned potential PET-OMat, first guess at the structure, which DFT may not use (1 atom): 10 s on 4 vCPUs (AMD EPYC).", "The learned potential PET-OMat, relaxations of the shaken end members, with the choice of their supercell (60 atoms): 25 s on 4 vCPUs (AMD EPYC).", "icet and the learned potential PET-OMat, search for a special quasirandom structure, and its relaxation to start DFT from (60 atoms): 32 s on 4 vCPUs (AMD EPYC).", "r²SCAN relaxation, unconverged (60 atoms, 60 k-points, spin-polarised, 6 steps): 2.5 h on 16 vCPUs (AMD EPYC).", "Together these used 90 vCPU-hours.", "Its runs, timed or not, include those on its pure end members."]}}